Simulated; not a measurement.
{"formula": "LaMn4As12", "space_group": "Im-3", "property": "relaxed structure and formation energy", "method": {"name": "r²SCAN", "program": "dft", "known_error": "On magnetic metals in our tests, it missed measured formation enthalpies by 0.08 eV per atom and volumes by 2% on average. Its competing phases and elements may have used any of our builds. Put on one zero, their energies agreed within 0.13 meV per atom in nine of ten, but about one magnetic run in fifty ended in another state."}, "notes": ["A learned potential took the relaxation's first steps, and DFT finished it. No distortion of lower symmetry was looked for, except any that an order of spins or orbitals brings, so the crystal may be unstable against one.", "The hull is built from a list of measured and predicted phases of these elements, in the same method. Most of those were relaxed by a learned potential and then loosely by DFT, which in a few left the potential's cell as it was.", "In our tests the cohesive energies of 22 transition metals missed by 0.4 eV per atom on average, and a compound carries its elements' errors in proportion.", "The states at the Fermi level are averaged over about 0.1 eV.", "Our list of phases has no other structure of this formula, so none was compared.", "r²SCAN can give a metal moments that are too large, or that the real one lacks, and can choose the wrong order."], "caution": "Some of these results are doubtful; see the notes after them.", "structure": {"cell": {"a": 8.672}, "sites": [["La", "2a", 0, 0, 0], ["Mn", "8c", 0.25, 0.25, 0.25], ["As", "24g", 0, 0.1431, 0.3447]], "relaxed_in": "r²SCAN", "before_relaxation": {"source": "a calculated one from the Alexandria database", "space_group": "Im-3", "cell": {"a": 8.496}, "sites": [["La", "2a", 0, 0, 0], ["Mn", "8c", 0.25, 0.25, 0.25], ["As", "24g", 0, 0.1538, 0.3434]]}}, "values": {"formation_energy_eV_per_atom": -0.343, "energy_above_hull_meV_per_atom": 85, "cohesive_energy_eV_per_atom": 3.36, "band_gap_eV": 0.0, "states_at_fermi_level_per_eV_per_atom": 0.4, "unenhanced_sommerfeld_coefficient_mJ_per_K2_per_mol_of_atoms": 0.95, "density_g_per_cm3": 6.4, "volume_Å3_per_atom": 19.18, "magnetic_order": "antiferromagnetic", "kind_of_order_is_decided_in_this_method": true, "net_moment_μB_per_formula_unit": 0.0, "dimensions_of_bonding": 3, "is_polar": false, "nearest_neighbours_Å": {"As–As": 2.48, "Mn–As": 2.5, "La–As": 3.24}, "neighbours": {"La": "12 As at 3.24 Å [distorted LaAs₁₂ icosahedron]", "Mn": "6 As at 2.50 Å [MnAs₆ octahedron, angles 85 to 95°]", "As": "2 As at 2.48 and 2.69 Å, 2 Mn at 2.50 Å and 1 La at 3.24 Å"}, "shortest_distances_of_other_pairs_Å": {"La–Mn": 3.76}, "lowest_mixture_of_other_formulas": [{"formula": "MnAs", "space_group": "P6_3/mmc", "share_of_atoms": 0.471, "formation_energy_eV_per_atom": -0.446, "structure_is_from": "the Materials Project"}, {"formula": "As", "share_of_atoms": 0.353}, {"formula": "LaAs2", "space_group": "P2_1/c", "share_of_atoms": 0.176, "formation_energy_eV_per_atom": -1.237, "structure_is_from": "the Materials Project"}], "energy_above_that_mixture_meV_per_atom": 85}, "notes_on_the_results": {"notes": ["Through its 12 As, La shares faces with 8 Mn. Through its 6 As, Mn shares faces with 2 La, and corners with 6 Mn (Mn–As–Mn 121°).", "The formation energy is relative to double hcp La, antiferromagnetic δ-Mn (lower in r²SCAN than its usual form) and black As (not its usual form).", "The relaxed crystal is itself among the listed phases, one built by analogy with a form of LaFe₄As₁₂.", "In its magnetic order, a distortion strains the crystal by up to 0.6% and shifts atoms by up to 0.02 Å, which is averaged out in the structure that is given."]}, "run_times": {"relaxation_and_ground_state": ["The learned potential PET-OMat, first guess at the structure, which DFT may not use (17 atoms): 7 s on 4 vCPUs (Intel Xeon).", "r²SCAN single point, 9 runs (17 atoms): from 8 s (5×5×5 k-mesh, light settings) to 34 s (32 k-points, spin-polarised) on 4 vCPUs, summing to 2.7 min.", "r²SCAN single point, 15 runs (spin-polarised): from 12 s (17 atoms, 7×7×7 k-mesh) to 1.7 min (34 atoms, 128 k-points) on 16 vCPUs (Intel Xeon), summing to 6.4 min.", "r²SCAN relaxation, 6 runs (5×5×5 k-mesh, spin-polarised): from 10 s (17 atoms, 5 steps) to 1.7 min (17 atoms, 9 steps) on 16 vCPUs (Intel Xeon), summing to 4.6 min.", "r²SCAN single point with band energies (34 atoms, 128 k-points, bands at 95 k-points, spin-polarised): 5.9 min on 16 vCPUs (Intel Xeon).", "Together these used 4.7 vCPU-hours."]}}